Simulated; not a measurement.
{"formula": "Rb4ZrS4", "space_group": "P4_2/nmc", "property": "relaxed structure and formation energy", "method": {"name": "r²SCAN+rVV10", "program": "dft"}, "notes": ["A learned potential took the relaxation's first steps, and DFT finished it. No distortion of lower symmetry was looked for, except any that an order of spins or orbitals brings, so the crystal may be unstable against one.", "The hull is built from a list of measured and predicted phases of these elements, in the same method. Most of those were relaxed by a learned potential and then loosely by DFT, which in a few left the potential's cell as it was.", "In our tests the cohesive energies of 22 transition metals missed by 0.4 eV per atom on average, and a compound carries its elements' errors in proportion.", "The formation energy is relative to bcc Rb, ω-Zr (lower in r²SCAN+rVV10 than its usual form) and orthorhombic S₈.", "The gap in r²SCAN+rVV10 is typically 20 to 30% too narrow, by our tests."], "values": {"formation_energy_eV_per_atom": -1.594, "energy_above_hull_meV_per_atom": 9, "cohesive_energy_eV_per_atom": 4.0, "band_gap_eV": 3.58, "gap_is_direct": true, "least_direct_gap_eV": 3.58, "density_g_per_cm3": 3.04, "volume_Å3_per_atom": 34.1, "magnetic_order": "none", "dimensions_of_bonding": 3, "is_polar": false, "nearest_neighbours_Å": {"Zr–S": 2.41, "Rb–S": 3.32}, "neighbours": {"Rb": "6 S (5 at 3.32 to 3.46 and 1 at 4.11 Å), 1 Zr at 3.69 Å and 3 Rb (1 at 4.04 and 2 at 4.13 Å) [RbS₆ octahedron, uneven bonds, angles 62 to 103°]", "Zr": "4 S at 2.41 Å [ZrS₄ tetrahedron]", "S": "1 Zr at 2.41 Å and 6 Rb (5 at 3.32 to 3.46 and 1 at 4.11 Å)"}, "lowest_mixture_of_other_formulas": [{"formula": "Rb2ZrS3", "space_group": "C2/c", "share_of_atoms": 0.667, "formation_energy_eV_per_atom": -1.735, "structure_is_from": "Alexandria"}, {"formula": "Rb2S", "space_group": "Fm-3m", "share_of_atoms": 0.333, "formation_energy_eV_per_atom": -1.227, "structure_is_from": "the Materials Project"}], "energy_above_that_mixture_meV_per_atom": -29}, "structure": {"origin_choice": 2, "cell": {"a": 9.148, "c": 7.335}, "sites": [["Rb", "8g", 0.25, 0.029, 0.6136], ["Zr", "2a", 0.75, 0.25, 0.75], ["S", "8g", 0.25, 0.5357, 0.0591]], "relaxed_in": "r²SCAN+rVV10", "before_relaxation": {"source": "a calculated one from the Alexandria database", "space_group": "P4_2/nmc", "origin_choice": 2, "cell": {"a": 9.279, "c": 7.504}, "sites": [["Rb", "8g", 0.25, 0.0283, 0.6155], ["Zr", "2a", 0.75, 0.25, 0.75], ["S", "8g", 0.25, 0.5378, 0.0605]]}}, "notes_on_the_results": {"notes": ["The crystal lies 9 meV per atom above another structure of this formula, one built by analogy with a form of Rb₄SnS₄, in space group P-43n. That structure has a formation energy of −1.603 eV per atom and 34.2 Å³ per atom, and is listed with 72 atoms in its primitive cell. On its own mesh of k-points, that structure's gap is 3.7 eV in r²SCAN+rVV10.", "The relaxed crystal is itself among the listed phases, one from Alexandria.", "No moments survive from a start with parallel spins.", "The band gap is direct, at Γ."], "on_the_method": {"known_error": "On compounds with a large volume per atom in our tests, it missed measured formation enthalpies by 0.06 eV per atom and volumes by 1.7% on average. Its competing phases and elements may have used any of our builds. Put on one zero, their energies agreed within 0.13 meV per atom in nine of ten, but about one magnetic run in fifty ended in another state."}}, "run_times": {"relaxation_and_ground_state": ["The learned potential PET-MAD, first guess at the structure, which DFT may not use (18 atoms): 19 s on 4 vCPUs (AMD EPYC).", "r²SCAN+rVV10 single point, 2 runs (18 atoms): 10 s (3×3×3 k-mesh, spin-polarised) and 20 s (72 k-points) on 4 vCPUs (Intel Xeon 6975P-C).", "r²SCAN+rVV10 relaxation (18 atoms, 3×3×3 k-mesh, 5 steps): 27 s on 4 vCPUs (Intel Xeon Platinum 8488C).", "r²SCAN+rVV10 single point with band energies, 2 runs (18 atoms, 3×3×3 k-mesh): 12 s (bands at 8 k-points) and 18 s (bands at 27 k-points) on 4 vCPUs.", "Together these used 7.1 vCPU-minutes."]}}